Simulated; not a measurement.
{"formula": "Ni2Si", "space_group": "Pnma", "property": "orbital make-up of the electronic states", "method": {"name": "r²SCAN, with Löwdin's projections of the states", "program": "our DFT code", "known_error": "In our tests on 61 crystals, our DFT code and VASP agreed within 0.05 eV on a centre and 1 point on a share nine times in ten, but another choice of orbitals often changes a share by 10 to 60% of itself, and typically moves a centre by 0.1 eV, or by 0.3 for an early metal's d and 0.7 for a metal's p."}, "notes": ["Our DFT code projects the states on free atoms' orbitals, made orthogonal by Löwdin's method, and our own script averages over energy, so counts and shares are approximate.", "A shell's centre is the mean energy of the middle 80% of its filled states, over all its element's atoms, and its marks are the means around their 10% and 90% points. Its count includes its share of the bonds, so a formally empty shell has one too.", "Energies are from the Fermi level, and states are counted down to −12 eV, or −17 for Si 3p. A shell may have gaps between its marks, so its centre is a mean and needn't be a level. Weight in a distant band can pull a mark far out, and the centre too.", "Densities of states are of both spins, and are converged to about 5%, except beside narrow peaks and in dips. Those at the Fermi level are averaged over about 0.1 eV, so beside a steep edge they take in its tail.", "The rest of the states lies in shells that aren't named, such as most elements' outer s, or in no orbital, as between the atoms. Most metals' empty p shells aren't projected on, so their neighbours' counts and shares take in part of that weight."], "values": {"filled_shells": {"Ni 3d": {"electrons_per_atom": 8.9, "centre_eV": -2.56, "lower_mark_eV": -4.7, "upper_mark_eV": -1.1}, "Si 3p": {"electrons_per_atom": 3.1, "centre_eV": -5.16, "lower_mark_eV": -8.2, "upper_mark_eV": -2.0}}, "states_at_the_fermi_level_per_eV_per_atom": 0.47, "mean_states_per_eV_per_atom_in_ranges_from_the_fermi_level": {"−1.5 to 0 eV": 0.83, "−0.3 to 0 eV": 0.39, "0 to 0.3 eV": 0.42, "0 to 1.5 eV": 0.33}, "shares_at_the_fermi_level_percent": {"Ni 3d": 70, "Si 3p": 21, "the rest": 9}, "states_at_the_fermi_level_per_eV_per_atom_of_its_element": {"Ni 3d": 0.5, "Si 3p": 0.3}}, "structure": {"cell": {"a": 4.935, "b": 3.698, "c": 7.006}, "sites": [["Ni", "4c", 0.042, 0.25, 0.2058], ["Ni", "4c", 0.1707, 0.25, 0.56], ["Si", "4c", 0.2102, 0.25, 0.8857]], "relaxed_in": "r²SCAN", "starting_structure": "a measured one from the Crystallography Open Database"}, "ground_state": {"method": "r²SCAN", "program": "our DFT code", "energy_above_hull_meV_per_atom": 0, "magnetic_order": "none"}, "notes_on_the_results": {"notes": ["Within 1.5 eV of the Fermi level the density of states, per eV and atom and averaged over about 0.1 eV, is highest (1.61) at −1.40 eV. Within 1.5 eV of the Fermi level it is lowest (0.27) at +0.80 eV."]}, "run_times": {"this_property": ["Our DFT code, r²SCAN single point with density of states (12 atoms, 350 k-points, 2,340-point k-mesh for the density of states): 21 s on 16 vCPUs (AMD EPYC)."]}}